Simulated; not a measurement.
{"formula": "CaGeTe2", "space_group": "Pm", "property": "Pockels effect", "method": {"name": "r²SCAN perturbation theory for χ⁽²⁾, the Raman tensors and the Born charges, and r²SCAN+rVV10 finite displacements for the vibrations at Γ, in a clamped cell at 0 K and at low optical frequency", "program": "The DFT code, with our own scripts for combining those by Veithen, Gonze and Ghosez's formula", "known_error": "In our tests on three crystals whose gaps in r²SCAN are under 1.5 eV, CdSe's r was 0.9 times the measured one, GaAs's 1.4 times, and CuCl's had the wrong sign."}, "notes": ["r is in Voigt's notation, with x along a, y along b and z normal to both. Symmetry gives the entries that aren't listed, and all change sign in the inverted crystal.", "Each largest value is over all polarisations of the light and directions of the field. The field's sense, which isn't given, is the one that makes r positive, and its parts' signs follow that.", "A field E changes the refractive index n by −n³rE/2.", "A direction in square brackets is a lattice vector's.", "The electrons' and the ions' parts are given for the six largest entries only.", "The values leave out spin–orbit coupling.", "The remaining notes are on the crystal's structure and ground state.", "Without spin–orbit coupling, a narrow gap in r²SCAN+rVV10 of a compound of Sb, Te, Hg or Tl can be too wide as well as too narrow."], "values": {"largest_r_pm_per_V": 53.3, "largest_n3r_pm_per_V": 2738, "largest_n3r_over_the_permittivity_along_the_field_pm_per_V": 80.4, "of_the_largest_r": {"light_polarised": "along [110]", "field": "at θ = 87° from z and φ = 76° from x", "electrons_part_pm_per_V": 12.7, "ions_part_pm_per_V": 40.6, "clamped_permittivity_along_the_field": 43.0, "vibrations_that_give_most": [{"frequency_cm-1": 84, "part_pm_per_V": 39.3, "kinetic_energy": "65% on Ge and 35% on Te"}]}, "of_the_largest_n3r_over_the_permittivity": {"light_polarised": "at θ = 89° from z and φ = 52° from x", "field": "at θ = 82° from z and φ = −150° from x", "refractive_index": 3.752, "r_pm_per_V": 35.3, "electrons_part_pm_per_V": 11.8, "ions_part_pm_per_V": 23.5, "clamped_permittivity_along_the_field": 23.2, "vibrations_that_give_most": [{"frequency_cm-1": 84, "part_pm_per_V": 19.7, "kinetic_energy": "65% on Ge and 35% on Te"}]}, "r_pm_per_V": {"r62": -51.7, "r33": 22.5, "r11": -14.6, "r21": -10.8, "r31": 4.64, "r13": -3.46, "r42": 2.75, "r23": -1.38, "r53": -0.65, "r51": -0.32}, "electrons_parts_pm_per_V": {"r62": -11.3, "r33": 9.81, "r11": -5.67, "r21": -8.6, "r31": 0.33, "r13": -0.38}, "ions_parts_pm_per_V": {"r62": -40.3, "r33": 12.7, "r11": -8.98, "r21": -2.22, "r31": 4.31, "r13": -3.09}, "refractive_indices_for_light_polarised": {"at θ = 12° from z and φ = 180° from x": 3.167, "at θ = 78° from z and φ = 0° from x": 3.479, "along b": 3.975}}, "structure": {"cell": {"a": 4.486, "b": 4.326, "c": 6.294, "beta": 92.11}, "sites": [["Ca", "1a", 0, 0, 0], ["Ge", "1b", 0.4257, 0.5, 0.5452], ["Te", "1a", 0.0147, 0, 0.5034], ["Te", "1b", 0.4964, 0.5, 0.988]], "relaxed_in": "r²SCAN+rVV10", "starting_structure": "a calculated one from the Alexandria database"}, "ground_state": {"method": "r²SCAN+rVV10", "program": "dft", "energy_above_hull_meV_per_atom": 47, "magnetic_order": "none"}, "notes_on_the_results": {"notes": ["The electrons' response keeps r²SCAN's own gap, which is about 1.4 eV on its k-mesh, though a mesh can miss the band edges. The cell is clamped, as above its acoustic resonances, so the part that a piezoelectric strain adds is left out.", "The product n³r is largest for about the same light and field as r."]}, "run_times": {"this_property": ["r²SCAN DFPT Raman tensors and χ⁽²⁾ with their ground state (4 atoms, 120 k-points, 1,890-point k-mesh for the density and further k-points of its own for the field's response): 21 min on 16 vCPUs (Intel Xeon).", "r²SCAN+rVV10 finite-difference Γ-point phonons with their ground state (4 atoms, 200 k-points): 23 s on 16 vCPUs (AMD EPYC).", "r²SCAN DFPT permittivity and Born charges with their ground state (4 atoms, 200 k-points, 1,144-point k-mesh for the density and further k-points of its own for the field's response): 8.7 min on 4 vCPUs (Intel Xeon Platinum 8375C).", "Together these used 6.3 vCPU-hours."]}}